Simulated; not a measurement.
{"formula": "CuInSiS4", "space_group": "I-4", "property": "point defect", "of": {"defect": "Sn on In's site"}, "method": {"name": "HSE06 supercell at one k-point, with the atoms held where r²SCAN left them after a search in PBEsol, and corrected for its size", "program": "VASP 6.6.1, with our DFT code for the band gap and the permittivities, and pydefect 0.10.1 for the correction"}, "notes": ["Charges from +1 to −1 were calculated, in a supercell of 56 atoms whose images lie 11.2 Å apart. There, at one mean-value k-point, away from Γ, VASP relaxed ten defect structures with PBEsol, and then, with r²SCAN, the best at each charge that the defect held. A relaxation stops, often at its first step in the second functional, once it is predicted to gain under 4 meV more in the first or 8 meV in the second, and that gain is counted. One that runs out of steps may have up to 50 meV left. The size correction (after Kumagai and Oba) uses a static permittivity of 8.7 to 9.6 by axis.", "Only the nearest neighbours are listed, so longer bonds may be left out.", "The remaining notes are on the crystal's structure and ground state.", "r²SCAN puts Cu's and Ag's filled d levels too high, so such a compound's gap is typically 0.6 to 1.1 eV too narrow, and can close."], "caution": "Some of these results are doubtful; see the notes after them.", "values": {"host_band_gap_eV": 2.72, "stable_charges": [1, 0, -1], "transition_levels": [{"charges": "+1/0", "above_valence_band_eV": 1.69, "below_conduction_band_eV": 1.03}, {"charges": "0/-1", "above_valence_band_eV": 1.88, "below_conduction_band_eV": 0.83}]}, "structure": {"cell": {"a": 5.597, "c": 9.74}, "sites": [["Cu", "2a", 0, 0, 0], ["In", "2b", 0, 0, 0.5], ["Si", "2c", 0, 0.5, 0.25], ["S", "8g", 0.2167, 0.2547, 0.1375]], "relaxed_in": "r²SCAN", "starting_structure": "a calculated one, made by putting other elements into a structure from the Materials Project or the Crystallography Open Database and relaxing it with the learned potential PET-OMat"}, "ground_state": {"method": "r²SCAN", "program": "our DFT code", "energy_above_hull_meV_per_atom": 0, "magnetic_order": "none"}, "notes_on_the_results": {"notes": ["VASP then ran HSE06 on three of the defect's structures and on the perfect cell, with the atoms held. Those are the states that were stable in r²SCAN or might become so, and the hybrid hasn't tested any other charge. The valence-band top is the perfect cell's highest level, moved by r²SCAN's step from its k-point to the true top, and the gap of 2.7 eV is HSE06's by our DFT code.", "As the Fermi level rises through the gap, the defect's charge goes from +1 to 0, then −1. (+1/0) lies 1.69 eV above the valence-band top and 1.03 eV below the conduction-band bottom. (0/−1) lies 1.88 eV above the valence-band top and 0.83 eV below the conduction-band bottom.", "Counting from the valence-band top, the study from r²SCAN's energies, in the same gap, has (+1/0) at 1.59 eV; (0/−1) at 1.89 eV.", "At a charge of +1, it has 4 S at 2.46 Å, where In had 4 S at 2.49 Å. At a charge of 0, with one unpaired electron and 85% of the atoms' spin on one Sn and four S, it has 4 S at 2.61 Å, where In had 4 S at 2.49 Å. At a charge of −1, it has 4 S at 2.68 to 2.86 Å, where In had 4 S at 2.49 Å, and lies 0.3 Å off the site.", "The charge 0 is stable by only 0.09 eV, which is within this method's error, so it may not be stable at all. HSE06 often makes so wide a gap too narrow, by a few tenths of an eV or, in the widest, by over 2 eV, so levels may lie further from one edge or both than is given, and one just inside the true gap may be missed."], "on_the_method": {"known_error": "Twenty donors' levels were 0.13 eV from measured ones on average, but the eight deeper than 0.1 eV were 0.3 off and the worst 1.2."}}, "run_times": {"this_property": ["Our DFT code, r²SCAN single point (7 atoms, 4×4×4 k-mesh): 5 s on 4 vCPUs (Intel Xeon 6975P-C).", "Our DFT code, HSE06 single point with band energies (7 atoms, 4×4×4 k-mesh, bands at 1 k-point): 21 s on 16 vCPUs (AMD EPYC).", "Our DFT code, r²SCAN single point with band energies (7 atoms, 128 k-points, bands at 4 k-points): 6 s on 4 vCPUs (Intel Xeon 6975P-C).", "Our DFT code, r²SCAN DFPT Γ-point phonons, permittivity and Born charges with their ground state (7 atoms, 5×5×5 k-mesh, further k-points of its own for the field's response): 25 s on 16 vCPUs (AMD EPYC).", "pydefect, finite-size charge corrections, 11 runs: 2 s each on 4 vCPUs (Intel Xeon), summing to 22 s.", "Its runs, timed or not, include those on the perfect crystal, and the semilocal search for the defect's structures."]}}